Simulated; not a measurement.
{"formula": "Ba2AlNbO6", "space_group": "Fm-3m", "property": "refractive index and optical absorption", "method": {"name": "r²SCAN by independent particles, moved to HSE06's gap, without excitons, local fields, phonons or spin–orbit coupling", "program": "dft", "known_error": "In our tests on 54 crystals with direct gaps over 1.2 eV, it missed the refractive index measured below the gap by 3% on average, while Abbe numbers were about a quarter too high, and absorption near the edge was often only half the measured."}, "notes": ["The onsets share the error of HSE06's gap. In our tests on 35 oxides of early transition metals to which it gave over 4 eV, HSE06's gap was always wider than the measured one, mostly an edge of absorption, by 1.0 eV on average.", "The remaining notes are on the crystal's structure and ground state.", "In a wide-gap oxide of Ti, V, Nb, Ta, Mo or W, the gap in r²SCAN is typically 0 to 15% below the measured edge of absorption, by our tests."], "values": {"refractive_index_at_long_wavelengths": 2.11, "electronic_permittivity": 4.45, "refractive_index_at_589_nm": 2.16, "abbe_number": 29, "onset_of_direct_absorption_at_1_per_μm_eV": 4.65, "onset_above_band_gap_eV": 0.16, "onset_of_direct_absorption_at_10_per_μm_eV": 4.95, "direct_absorption_at_589_nm_per_μm": 0, "efficiency_of_an_ideal_solar_cell_0.5_μm_thick_by_direct_absorption_percent": 0.0}, "structure": {"cell": {"a": 7.976}, "sites": [["Ba", "8c", 0.25, 0.25, 0.25], ["Al", "4a", 0, 0, 0], ["Nb", "4b", 0.5, 0.5, 0.5], ["O", "24e", 0.2476, 0, 0]], "relaxed_in": "r²SCAN", "starting_structure": "a calculated one from the Alexandria database"}, "ground_state": {"method": "r²SCAN", "program": "dft", "energy_above_hull_meV_per_atom": 10, "magnetic_order": "none"}, "notes_on_the_results": {"notes": ["Every transition is moved up by 1.01 eV, which makes the least direct gap 4.49 eV, as in HSE06. That is also its band gap.", "The transition across r²SCAN's least direct gap, at Γ, is forbidden or nearly so: its Kane energy 2|p|²/m is under 0.01 eV. The first transition at that point whose mean Kane energy is 1 eV or more lies 0.25 eV higher.", "Up to 11 eV, the mean ε₂, smoothed, has peaks of 8.7 at 5.9 eV and 6.8 at 10.6 eV."]}, "run_times": {"this_property": ["HSE06 single point (10 atoms, 4×4×4 k-mesh): 9 s on 16 vCPUs (AMD EPYC).", "r²SCAN single point with independent-particle optics, 2 runs (10 atoms, 5×5×5 k-mesh): 6 s (1 k-point for the optics, 31 empty bands) and 71 s (44 empty bands) on 4 vCPUs (AMD EPYC).", "Together these used 7.5 vCPU-minutes."]}}